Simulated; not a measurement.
{"formula": "YCo3O6", "space_group": "C2/m", "property": "point defect", "of": {"defect": "interstitial Co"}, "method": {"name": "r²SCAN supercell at one k-point, searched from several starting structures in PBEsol, corrected for its size, and set against HSE06's band edges", "program": "VASP 6.6.1, with our DFT code for the band edges and the permittivity, and pydefect 0.10.1 for the correction"}, "notes": ["Charges from +3 to −3 were calculated, in a supercell of 80 atoms whose images lie 9.8 Å apart. There, at one mean-value k-point, away from Γ, VASP relaxed 28 defect structures with PBEsol, and then, with r²SCAN, the best at each charge that the defect held. A relaxation stops, often at its first step in the second functional, once it is predicted to gain under 4 meV more in the first or 8 meV in the second, and that gain is counted. One that runs out of steps may have up to 50 meV left. The size correction (after Kumagai and Oba) uses a static permittivity of 11.2 to 11.6 by axis.", "Only its likeliest places were calculated, so a lower one may have been missed. Only the nearest neighbours are listed, so longer bonds may be left out. The host's Co may turn high-spin beside a defect, which wasn't sought, so lower states may have been missed.", "The remaining notes are on the crystal's structure and ground state.", "The gap in r²SCAN is typically 20 to 30% too narrow, by our tests."], "caution": "Some of these results are doubtful; see the notes after them.", "values": {"stable_charges": null, "transition_levels": null, "formation_energy_with_fermi_level_at_valence_band_top_eV": null, "formation_energy_with_fermi_level_in_mid_gap_eV": null}, "structure": {"cell": {"a": 4.881, "b": 8.448, "c": 5.452, "beta": 107.28}, "sites": [["Y", "2a", 0, 0, 0], ["Co", "2d", 0, 0.5, 0.5], ["Co", "4h", 0, 0.1682, 0.5], ["O", "4i", 0.2277, 0, 0.6907], ["O", "8j", 0.2319, 0.3345, 0.6928]], "relaxed_in": "r²SCAN", "starting_structure": "a guess, made by putting other elements into another crystal's structure, and relaxing or resizing it with learned potentials"}, "ground_state": {"method": "r²SCAN", "program": "our DFT code", "energy_above_hull_meV_per_atom": 5, "magnetic_order": "none"}, "notes_on_the_results": {"notes": ["The band edges are HSE06's, by our DFT code, 4.2 eV apart. Aligned by the mean electrostatic potential, HSE06's valence-band top lies 1.58 eV below r²SCAN's, and its conduction-band bottom 0.77 eV above r²SCAN's, whose gap is 1.82 eV with the supercell's settings. Unless it is said below, a deep level stays put while those edges move, so its depth changes by that edge's shift.", "The defect's levels aren't settled, since at a charge of +3 and 0 a run didn't finish or didn't settle.", "The study goes on without counting those runs of the defect, so none of the numbers below is settled. That leaves no calculated state at a charge of 0, though one there may be stable. It may lie far lower, so any formation energy below may be far too high, and any charge beyond those that were calculated is a guess. As the Fermi level rises through the gap, the defect's charge goes from +3 to +2, then +1, then −1, then −3. (+3/+2) lies 0.21 eV above the valence-band top and 3.96 eV below the conduction-band bottom. (+2/+1) lies 2.07 eV above the valence-band top and 2.10 eV below the conduction-band bottom. (+1/−1) isn't settled: at a charge of 0, a state that holds its electron may be missing. Whatever that state's energy, the charges +1 and −1 cross 3.08 eV above the valence-band top and 1.09 eV below the conduction-band bottom, so the donor level is at least that deep. The charge of −1 may not be stable at all, since the state at a charge of 0 may lie lower. (−1/−3) lies 3.57 eV above the valence-band top and 0.60 eV below the conduction-band bottom. It takes more than one electron at once (negative U), and there the charge −2 lies 0.62 eV higher.", "At a charge of +3, it has 6 O at 2.03 Å. At a charge of +2, with three unpaired electrons and 87% of the atoms' spin on one Co, it has 6 O at 2.13 to 2.17 Å. At a charge of +1, with two unpaired electrons and 82% of the atoms' spin on one Co, it has 6 O at 2.19 Å. At a charge of −1, with four unpaired electrons and 77% of the atoms' spin on three Co, it has 6 O at 1.97 to 2.25 Å. At a charge of −3, with four unpaired electrons and 86% of the atoms' spin on six Co, it has 6 O at 1.98 to 2.30 Å.", "Formation energy, not settled: 3.24 eV with the Fermi level in mid-gap (−1.12 eV at the valence-band top and 1.96 eV at the conduction-band bottom), with a chemical potential, counted from the element at 0 K, of −2.14 eV for Co, in equilibrium with solid Co₂O₃ (structure by analogy) and solid Co₃O₄ from the Materials Project. By these energies the crystal can't form from O₂ at 1000 K and 1 bar (−1.10 eV for O), so, of the growths that its competing phases allow, the one that needs the least of that gas is taken, whether or not it is the best. Where the energy is below zero, the defect would form until it had moved the Fermi level. These energies put the crystal 5 meV per atom above its competing phases of other formulas, which is within the functional's error, so it is taken as level with them, which narrows the chemical potentials' range or fixes them.", "At a charge of +2 the defect can capture an electron from the conduction-band bottom, which frees 2.10 eV. Its luminescence isn't settled, since its levels aren't, so these numbers are only for information. The atoms then move, by 2.1 amu^½ Å in mass-weighted distance, and give 0.38 eV to phonons, so the emission peaks at 1.72 eV. Of that relaxation, 0.14 eV is the correction for the cell's size, mostly for the ions' polarisation beyond it. The motion and its forces are only those within the cell. By the forces that set off that motion, the phonons' mean energy is 41 meV, and so the Huang–Rhys factor is 9.3. That makes the band 0.29 eV wide at half its height in the cold, and 0.36 eV at 300 K. The two states' parabolas cross 1.9 eV up, which is the classical barrier to capture without light. Any error in HSE06's gap passes into these energies.", "At a charge of +3 and 0 at least one starting structure didn't settle, or rearranged the whole cell, and is left out. Where Co has a partly filled d or f shell, its levels are less sure, since r²SCAN misplaces such a shell. At a charge of +3 a state with four unpaired electrons lay lowest in PBEsol, but had some of its charge in a band. So the one that was kept, with no unpaired electrons, may be an excited state, and that charge more stable than it seems. That near the valence-band top, and at so high a charge, (+3/+2) may not lie in the gap at all, given the error of the correction for the cell's size."], "on_the_method": {"known_error": "This sort of defect wasn't checked systematically, but donors' levels deeper than 0.1 eV were 0.4 eV from measured ones on average, and anion vacancies' 0.6 eV; formation energies were 0.5 eV off for Schottky and Frenkel pairs, nearly all in halides, and a like calculation of neutral oxygen vacancies was 0.8 eV off."}}, "run_times": {"this_property": ["Our DFT code, r²SCAN single point (10 atoms, 100 k-points): 6 s on 4 vCPUs (Intel Xeon).", "Our DFT code, HSE06 single point with band energies (10 atoms, 100 k-points, bands at 9 k-points): 79 s on 16 vCPUs (Intel Xeon).", "Our DFT code, r²SCAN single point with band energies (10 atoms, 180 k-points, bands at 4 k-points): 9 s on 4 vCPUs (Intel Xeon).", "Our DFT code, r²SCAN DFPT Γ-point phonons, permittivity and Born charges with their ground state (10 atoms, 180 k-points, further k-points of its own for the field's response): 33 s on 16 vCPUs (Intel Xeon).", "pydefect, finite-size charge corrections, 36 runs: 1 to 3 s each on 4 vCPUs, summing to 83 s.", "Its runs, timed or not, include those on the perfect crystal, and any on an element, but not those behind its hull of competing phases."]}}